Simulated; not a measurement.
{"formula": "Rb2Li2ZrSe4", "space_group": "C2/m", "property": "orbital make-up of the electronic states", "method": {"name": "r²SCAN+rVV10, with Löwdin's projections of the states", "program": "our DFT code", "known_error": "In our tests on 61 crystals, our DFT code and VASP agreed within 0.05 eV on a centre and 1 point on a share nine times in ten, but another choice of orbitals often changes a share by 10 to 60% of itself, and typically moves a centre by 0.1 eV, or by 0.3 for an early metal's d and 0.7 for a metal's p."}, "notes": ["Our DFT code projects the states on free atoms' orbitals, made orthogonal by Löwdin's method, and our own script averages over energy, so counts and shares are approximate.", "A shell's centre is the mean energy of the middle 80% of its filled states, over all its element's atoms, and its marks are the means around their 10% and 90% points. Its count includes its share of the bonds, so a formally empty shell has one too.", "Energies are from the valence-band top, and states are counted down to −17 eV. A shell may have gaps between its marks, so its centre is a mean and needn't be a level. Weight in a distant band can pull a mark far out, and the centre too.", "The shares of the highest filled and the lowest empty state are means over any states that are degenerate with them. Those within 0.3 eV can differ, since a flatter band nearby can outweigh that state.", "The rest of the states lies in shells that aren't named, such as most elements' outer s, or in no orbital, as between the atoms. Most metals' empty p shells aren't projected on, so their neighbours' counts and shares take in part of that weight.", "These states are calculated without spin–orbit coupling, which would split Rb 4p and Se 4p.", "The remaining notes are on the crystal's structure and ground state.", "The gap in r²SCAN+rVV10 is typically 20 to 30% too narrow, by our tests."], "values": {"filled_shells": {"Rb 4p": {"electrons_per_atom": 6.0, "centre_eV": -10.74, "lower_mark_eV": -11.1, "upper_mark_eV": -10.6}, "Zr 4d": {"electrons_per_atom": 2.6, "centre_eV": null, "lower_mark_eV": null, "upper_mark_eV": -1.4}, "Se 4p": {"electrons_per_atom": 5.0, "centre_eV": -1.75, "lower_mark_eV": -3.1, "upper_mark_eV": -0.5}}, "shares_within_0.3_eV_of_the_valence_band_top_percent": {"Se 4p": 96, "Zr 4d": 1, "the rest": 2}, "shares_within_0.3_eV_of_the_conduction_band_bottom_percent": {"Zr 4d": 79, "Se 4p": 10, "the rest": 10}, "shares_of_the_highest_filled_state_percent": {"Se 4p": 99, "the rest": 1}, "shares_of_the_lowest_empty_state_percent": {"Zr 4d": 82, "Se 4p": 6, "the rest": 11}}, "structure": {"cell": {"a": 15.093, "b": 4.073, "c": 7.863, "beta": 109.34}, "sites": [["Rb", "4i", 0.1373, 0, 0.5618], ["Li", "4i", 0.3198, 0, 0.0169], ["Zr", "2a", 0, 0, 0], ["Se", "4i", 0.1883, 0, 0.1658], ["Se", "4i", 0.4853, 0, 0.2248]], "relaxed_in": "r²SCAN+rVV10", "starting_structure": "a calculated one from the Alexandria database"}, "ground_state": {"method": "r²SCAN+rVV10", "program": "our DFT code", "energy_above_hull_meV_per_atom": 0, "magnetic_order": "none"}, "notes_on_the_results": {"notes": ["Part of Zr 4d lies far down, among the s bands, which pull its lower mark down to −8.1 eV, and can pull its centre too, which comes out at −2.64 eV, so neither is given as a value.", "The highest energy at which Rb 4p holds most of the states is −10.42 eV, and the next band begins 6.70 eV above that."]}, "run_times": {"this_property": ["Our DFT code, r²SCAN+rVV10 single point with density of states (9 atoms, 196 k-points, 1,568-point k-mesh for the density of states): 50 s on 16 vCPUs (Intel Xeon)."]}}